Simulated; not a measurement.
{"series": "A free film of a compound in the phase polar orthorhombic (Pca2₁) with (110) faces, 8 layers of cations thick, at its crystal's own lattice, with 3 × (NH3 taken up) on each face of the cell", "what_changes": "the compound", "about": "These values are gathered from the members' own records, and the series may have further members that aren't given here. A pair of members is compared in the methods that have both. The methods disagree on it if two put it in opposite orders, each by more than any stated margin, and it's otherwise too close to tell if one is within that margin. Signs are counted likewise. A percentage is null where the mean size is within the margin. Agreement between methods doesn't show that they're right.", "quantities": [{"quantity": "the mean surface energy of its two faces, against free NH3 at 0 K, in J/m²", "methods_and_checks": ["Single points, in VASP unless another code is named, on r²SCAN+rVV10 structures that the learned potential PET-MAD searched, at 0 K with static nuclei. One-shot HSE06 is HSE06's energy and levels on r²SCAN+rVV10's orbitals, without self-consistency. r²SCAN+rVV10's adsorption energies of water, with no vibrations, against 10 heats measured on oxides' powders: 39% off on average (our mark is 25%), and 10 are too large in size; the changes between them are 59% off (mark 50%), and 26 of 33 go the right way. This missed our marks. r²SCAN+rVV10's adsorption energies of water and ammonia, with no vibrations, against 6 from thermal desorption off single faces of TiO2 and MgO: 24% off on average (our mark is 25%), and 5 are too large in size; the changes between them are 40% off (mark 50%), and 6 of 6 go the right way. This met our marks. r²SCAN+rVV10's surface energies with water, against 7 measured on powders: 62% off on average (our mark is 25%), and 0 are too large in size; the changes between them are 92% off (mark 50%), and 13 of 17 go the right way. This missed our marks. A search with twice the effort, from another seed, found a lower form, by over 0.02 J/m², in 3 of 34 films with an ending or moved ions that keep their phase. The largest gain was 0.09 J/m², or 8% of their mean surface energy. The records give the forms so found, but a film with no such start may have missed as much."], "members": [{"member": "HfO2", "note": "Some of its molecules are on no cation, and its levels depend on how those are turned, so they aren't compared.", "r²SCAN+rVV10": 0.337, "r²SCAN": 0.298, "PBEsol": 0.197, "LDA": -0.029, "one-shot HSE06": 0.331}, {"member": "ZrO2", "note": "Some of its molecules are on no cation, and its levels depend on how those are turned, so they aren't compared.", "r²SCAN+rVV10": 0.319, "r²SCAN": 0.288, "PBEsol": 0.194, "LDA": -0.016, "one-shot HSE06": 0.323}, {"member": "Hf0.5Zr0.5O2", "note": "Some of its molecules are on no cation, and its levels depend on how those are turned, so they aren't compared.", "r²SCAN+rVV10": 0.316, "r²SCAN": 0.283, "PBEsol": 0.187, "LDA": -0.031, "one-shot HSE06": 0.319}], "agreement": {"margin": 0.02, "all methods": {"on_each_member's_sign": {"agree": 0, "disagree": 2, "too_close_to_tell": 1}, "on_each_pair's_order": {"agree": 0, "disagree": 0, "too_close_to_tell": 3}}, "r²SCAN against r²SCAN+rVV10": {"on_each_member's_sign": {"agree": 3, "disagree": 0}, "on_each_pair's_order": {"agree": 0, "disagree": 0, "too_close_to_tell": 3}, "mean_difference": -0.0343, "mean_absolute_difference_as_percent_of_the_mean_size": 10.6, "mean_absolute_difference_in_changes_between_members_as_percent_of_their_mean_size": null}, "PBEsol against r²SCAN+rVV10": {"on_each_member's_sign": {"agree": 3, "disagree": 0}, "on_each_pair's_order": {"agree": 0, "disagree": 0, "too_close_to_tell": 3}, "mean_difference": -0.131, "mean_absolute_difference_as_percent_of_the_mean_size": 40.5, "mean_absolute_difference_in_changes_between_members_as_percent_of_their_mean_size": null}, "LDA against r²SCAN+rVV10": {"on_each_member's_sign": {"agree": 0, "disagree": 2, "too_close_to_tell": 1}, "on_each_pair's_order": {"agree": 0, "disagree": 0, "too_close_to_tell": 3}, "mean_difference": -0.349, "mean_absolute_difference_as_percent_of_the_mean_size": 107.8, "mean_absolute_difference_in_changes_between_members_as_percent_of_their_mean_size": null}, "one-shot HSE06 against r²SCAN+rVV10": {"on_each_member's_sign": {"agree": 3, "disagree": 0}, "on_each_pair's_order": {"agree": 0, "disagree": 0, "too_close_to_tell": 3}, "mean_difference": 0.000333, "mean_absolute_difference_as_percent_of_the_mean_size": 1.3, "mean_absolute_difference_in_changes_between_members_as_percent_of_their_mean_size": null}}}, {"quantity": "the film's energy over the compound's usual crystal, against free NH3 at 0 K, in meV per cation", "methods_and_checks": ["Single points, in VASP unless another code is named, on r²SCAN+rVV10 structures that the learned potential PET-MAD searched, at 0 K with static nuclei. One-shot HSE06 is HSE06's energy and levels on r²SCAN+rVV10's orbitals, without self-consistency. r²SCAN+rVV10's adsorption energies of water, with no vibrations, against 10 heats measured on oxides' powders: 39% off on average (our mark is 25%), and 10 are too large in size; the changes between them are 59% off (mark 50%), and 26 of 33 go the right way. This missed our marks. r²SCAN+rVV10's adsorption energies of water and ammonia, with no vibrations, against 6 from thermal desorption off single faces of TiO2 and MgO: 24% off on average (our mark is 25%), and 5 are too large in size; the changes between them are 40% off (mark 50%), and 6 of 6 go the right way. This met our marks. r²SCAN+rVV10's surface energies with water, against 7 measured on powders: 62% off on average (our mark is 25%), and 0 are too large in size; the changes between them are 92% off (mark 50%), and 13 of 17 go the right way. This missed our marks. A search with twice the effort, from another seed, found a lower form, by over 0.02 J/m², in 3 of 34 films with an ending or moved ions that keep their phase. The largest gain was 0.09 J/m², or 8% of their mean surface energy. The records give the forms so found, but a film with no such start may have missed as much."], "members": [{"member": "HfO2", "note": "Some of its molecules are on no cation, and its levels depend on how those are turned, so they aren't compared.", "r²SCAN+rVV10": 140.6, "r²SCAN": 146.6, "PBEsol": 116.0, "LDA": 40.3, "one-shot HSE06": 166.0}, {"member": "ZrO2", "note": "Some of its molecules are on no cation, and its levels depend on how those are turned, so they aren't compared.", "r²SCAN+rVV10": 127.3, "r²SCAN": 133.6, "PBEsol": 108.4, "LDA": 35.6, "one-shot HSE06": 156.0}, {"member": "Hf0.5Zr0.5O2", "note": "Some of its molecules are on no cation, and its levels depend on how those are turned, so they aren't compared.", "r²SCAN+rVV10": 130.2, "r²SCAN": 136.6, "PBEsol": 109.6, "LDA": 34.9, "one-shot HSE06": 158.4}], "agreement": {"margin": 3.0, "all methods": {"on_each_member's_sign": {"agree": 3, "disagree": 0}, "on_each_pair's_order": {"agree": 2, "disagree": 0, "too_close_to_tell": 1}}, "r²SCAN against r²SCAN+rVV10": {"on_each_member's_sign": {"agree": 3, "disagree": 0}, "on_each_pair's_order": {"agree": 2, "disagree": 0, "too_close_to_tell": 1}, "mean_difference": 6.23, "mean_absolute_difference_as_percent_of_the_mean_size": 4.7, "mean_absolute_difference_in_changes_between_members_as_percent_of_their_mean_size": 3.0}, "PBEsol against r²SCAN+rVV10": {"on_each_member's_sign": {"agree": 3, "disagree": 0}, "on_each_pair's_order": {"agree": 2, "disagree": 0, "too_close_to_tell": 1}, "mean_difference": -21.4, "mean_absolute_difference_as_percent_of_the_mean_size": 16.1, "mean_absolute_difference_in_changes_between_members_as_percent_of_their_mean_size": 42.9}, "LDA against r²SCAN+rVV10": {"on_each_member's_sign": {"agree": 3, "disagree": 0}, "on_each_pair's_order": {"agree": 2, "disagree": 0, "too_close_to_tell": 1}, "mean_difference": -95.8, "mean_absolute_difference_as_percent_of_the_mean_size": 72.2, "mean_absolute_difference_in_changes_between_members_as_percent_of_their_mean_size": 64.7}, "one-shot HSE06 against r²SCAN+rVV10": {"on_each_member's_sign": {"agree": 3, "disagree": 0}, "on_each_pair's_order": {"agree": 2, "disagree": 0, "too_close_to_tell": 1}, "mean_difference": 27.4, "mean_absolute_difference_as_percent_of_the_mean_size": 20.7, "mean_absolute_difference_in_changes_between_members_as_percent_of_their_mean_size": 24.8}}}, {"quantity": "the energy of the change from the bare film, against free NH3 at 0 K, in eV for each (NH3 taken up)", "methods_and_checks": ["Single points, in VASP unless another code is named, on r²SCAN+rVV10 structures that the learned potential PET-MAD searched, at 0 K with static nuclei. One-shot HSE06 is HSE06's energy and levels on r²SCAN+rVV10's orbitals, without self-consistency. r²SCAN+rVV10's adsorption energies of water, with no vibrations, against 10 heats measured on oxides' powders: 39% off on average (our mark is 25%), and 10 are too large in size; the changes between them are 59% off (mark 50%), and 26 of 33 go the right way. This missed our marks. r²SCAN+rVV10's adsorption energies of water and ammonia, with no vibrations, against 6 from thermal desorption off single faces of TiO2 and MgO: 24% off on average (our mark is 25%), and 5 are too large in size; the changes between them are 40% off (mark 50%), and 6 of 6 go the right way. This met our marks. r²SCAN+rVV10's surface energies with water, against 7 measured on powders: 62% off on average (our mark is 25%), and 0 are too large in size; the changes between them are 92% off (mark 50%), and 13 of 17 go the right way. This missed our marks. A search with twice the effort, from another seed, found a lower form, by over 0.02 J/m², in 3 of 34 films with an ending or moved ions that keep their phase. The largest gain was 0.09 J/m², or 8% of their mean surface energy. The records give the forms so found, but a film with no such start may have missed as much."], "members": [{"member": "HfO2", "note": "Some of its molecules are on no cation, and its levels depend on how those are turned, so they aren't compared.", "r²SCAN+rVV10": -1.318, "r²SCAN": -1.157, "PBEsol": -1.128, "LDA": -1.444, "one-shot HSE06": -1.018}, {"member": "ZrO2", "note": "Some of its molecules are on no cation, and its levels depend on how those are turned, so they aren't compared.", "r²SCAN+rVV10": -1.211, "r²SCAN": -1.056, "PBEsol": -1.031, "LDA": -1.344, "one-shot HSE06": -0.935}, {"member": "Hf0.5Zr0.5O2", "note": "Some of its molecules are on no cation, and its levels depend on how those are turned, so they aren't compared.", "r²SCAN+rVV10": -1.261, "r²SCAN": -1.103, "PBEsol": -1.075, "LDA": -1.39, "one-shot HSE06": -0.975}], "agreement": {"margin": 0.03, "all methods": {"on_each_member's_sign": {"agree": 3, "disagree": 0}, "on_each_pair's_order": {"agree": 3, "disagree": 0}}, "r²SCAN against r²SCAN+rVV10": {"on_each_member's_sign": {"agree": 3, "disagree": 0}, "on_each_pair's_order": {"agree": 3, "disagree": 0}, "mean_difference": 0.158, "mean_absolute_difference_as_percent_of_the_mean_size": 12.5, "mean_absolute_difference_in_changes_between_members_as_percent_of_their_mean_size": 5.6}, "PBEsol against r²SCAN+rVV10": {"on_each_member's_sign": {"agree": 3, "disagree": 0}, "on_each_pair's_order": {"agree": 3, "disagree": 0}, "mean_difference": 0.185, "mean_absolute_difference_as_percent_of_the_mean_size": 14.7, "mean_absolute_difference_in_changes_between_members_as_percent_of_their_mean_size": 9.3}, "LDA against r²SCAN+rVV10": {"on_each_member's_sign": {"agree": 3, "disagree": 0}, "on_each_pair's_order": {"agree": 3, "disagree": 0}, "mean_difference": -0.129, "mean_absolute_difference_as_percent_of_the_mean_size": 10.2, "mean_absolute_difference_in_changes_between_members_as_percent_of_their_mean_size": 6.5}, "one-shot HSE06 against r²SCAN+rVV10": {"on_each_member's_sign": {"agree": 3, "disagree": 0}, "on_each_pair's_order": {"agree": 3, "disagree": 0}, "mean_difference": 0.287, "mean_absolute_difference_as_percent_of_the_mean_size": 22.7, "mean_absolute_difference_in_changes_between_members_as_percent_of_their_mean_size": 22.4}}}, {"quantity": "the mean surface stress, in N/m", "methods_and_checks": ["Single points, in VASP unless another code is named, on r²SCAN+rVV10 structures that the learned potential PET-MAD searched, at 0 K with static nuclei. One-shot HSE06 is HSE06's energy and levels on r²SCAN+rVV10's orbitals, without self-consistency. It hasn't been checked against measurements. A search with twice the effort, from another seed, found a lower form, by over 0.02 J/m², in 3 of 34 films with an ending or moved ions that keep their phase. The largest gain was 0.09 J/m², or 8% of their mean surface energy. The records give the forms so found, but a film with no such start may have missed as much."], "members": [{"member": "HfO2", "note": "Some of its molecules are on no cation, and its levels depend on how those are turned, so they aren't compared.", "r²SCAN+rVV10": -0.83}, {"member": "ZrO2", "note": "Some of its molecules are on no cation, and its levels depend on how those are turned, so they aren't compared.", "r²SCAN+rVV10": -0.54}, {"member": "Hf0.5Zr0.5O2", "note": "Some of its molecules are on no cation, and its levels depend on how those are turned, so they aren't compared.", "r²SCAN+rVV10": -0.7}]}, {"quantity": "the polar shift in the film's middle, as a percentage of the crystal's", "methods_and_checks": ["Single points, in VASP unless another code is named, on r²SCAN+rVV10 structures that the learned potential PET-MAD searched, at 0 K with static nuclei. One-shot HSE06 is HSE06's energy and levels on r²SCAN+rVV10's orbitals, without self-consistency. It hasn't been checked against measurements. A search with twice the effort, from another seed, found a lower form, by over 0.02 J/m², in 3 of 34 films with an ending or moved ions that keep their phase. The largest gain was 0.09 J/m², or 8% of their mean surface energy. The records give the forms so found, but a film with no such start may have missed as much. With hydrogen on the faces, the levels depend on which of several nearly tied arrangements is lowest. In 33 of our first 94 watered films with several forms, those within 0.1 eV of each other differed by over 0.5 eV in the vacuum's step, and by up to 1.9 eV, or 30% of an ionisation energy."], "members": [{"member": "HfO2", "note": "Some of its molecules are on no cation, and its levels depend on how those are turned, so they aren't compared.", "r²SCAN+rVV10": 97.0}, {"member": "ZrO2", "note": "Some of its molecules are on no cation, and its levels depend on how those are turned, so they aren't compared.", "r²SCAN+rVV10": 97.0}, {"member": "Hf0.5Zr0.5O2", "note": "Some of its molecules are on no cation, and its levels depend on how those are turned, so they aren't compared.", "r²SCAN+rVV10": 96.0}]}]}